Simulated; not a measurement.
{"formula": "HgGaCl3", "space_group": "P2_1", "property": "band gap", "method": {"name": "HSE06, without phonons or spin–orbit coupling, but for the values that name the coupling", "program": "dft", "known_error": "In our tests on 31 oxides and halides of Zn, Cd, Ga, In, Ge, Sn or Sb, HSE06's gap was nearly always narrower than the measured one, by 0.55 eV on average."}, "notes": ["HSE06's band edges were sought on its k-mesh, at points where the ground state's bands lie at or near their edges, and where its own levels pointed to a narrower gap. So a place that symmetry doesn't fix is usually taken from those bands, and is only rough.", "The change that spin–orbit coupling makes to the gap is from HSE06 made self-consistent with it.", "Coordinates of k are in the reciprocal axes of the conventional cell."], "caution": "The crystal's structure or ground state is in some doubt; see the notes after the results.", "structure": {"cell": {"a": 6.122, "b": 5.887, "c": 7.046, "beta": 95.16}, "sites": [["Hg", "2a", 0.2472, 0, 0.2765], ["Ga", "2a", 0.1359, 0.3709, 0.7842], ["Cl", "2a", 0.1565, 0.0057, 0.7303], ["Cl", "2a", 0.3299, 0.4502, 0.051], ["Cl", "2a", 0.3537, 0.5142, 0.5655]], "relaxed_in": "r²SCAN+rVV10", "starting_structure": "a calculated one from the Alexandria database"}, "values": {"band_gap_eV": 3.71, "gap_type": "indirect, but nearly direct", "valence_top_at": "near k = (0.5, 0, −0.25)", "conduction_bottom_at": "zone-boundary point k = (0.5, 0, 0)", "least_direct_gap_eV": 3.73, "least_direct_gap_at": "zone-boundary point k = (0.5, 0, 0)", "band_gap_with_spin_orbit_eV": 3.7, "least_direct_gap_with_spin_orbit_eV": 3.72}, "ground_state": {"method": "r²SCAN+rVV10", "program": "dft", "energy_above_hull_meV_per_atom": 7, "band_gap_eV": 3.11, "band_gap_with_spin_orbit_eV": 3.09, "magnetic_order": "none"}, "notes_on_the_results": {"notes": ["At their nearest, the two edges' k-points lie 0.22 Å⁻¹ apart.", "The remaining notes are on the crystal's structure and ground state.", "The crystal's relaxation moved far from the starting structure."]}, "run_times": {"this_property": ["HSE06 single point with band energies, 2 runs (10 atoms): 12 s (3×3×3 k-mesh, bands at 2 k-points) and 23 s (24 k-points, bands at 6 k-points) on 16 vCPUs.", "HSE06+SOC single point with band energies (10 atoms, 3×3×3 k-mesh, bands at 2 k-points): 1.9 min on 16 vCPUs (Intel Xeon).", "Together these used 39 vCPU-minutes."]}}